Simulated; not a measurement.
{"formula": "Ba6CuAu", "space_group": "P-31c", "property": "electric field gradients and quadrupole couplings", "method": {"name": "r²SCAN", "program": "dft", "known_error": "These runs use the DFT code's usual PAW data, as the ground state did."}, "notes": ["The gradients are for atoms at rest. Vzz is the tensor's principal value of largest size. A coupling is the size of eQVzz/h, for the isotope's tabulated quadrupole moment Q (Stone, IAEA, INDC(NDS)-0833, 2021).", "Spin–orbit coupling is left out, which can move the gradients at and beside Au. In our tests it moved some heavy elements' by next to nothing, and Bi's in Bi₂Se₃ by over half.", "The remaining notes are on the crystal's structure and ground state.", "r²SCAN can give a metal moments that are too large, or that the real one lacks, and can choose the wrong order."], "caution": "Some of these results are doubtful; see the notes after them.", "structure": {"cell": {"a": 8.056, "c": 15.16}, "sites": [["Ba", "12i", 0.005, 0.3335, 0.1233], ["Cu", "2b", 0, 0, 0], ["Au", "2c", "1/3", "2/3", 0.25]], "relaxed_in": "r²SCAN", "starting_structure": "a calculated one from the Alexandria database"}, "values": {"sites": {"Ba": {"Vzz_1e21_V_per_m2": -6.76, "asymmetry": 0.49, "isotope": "137Ba", "quadrupole_coupling_size_MHz": 38.6, "highest_NQR_line_MHz": 20.1}, "Cu": {"Vzz_1e21_V_per_m2": 0.64, "asymmetry": 0.0, "isotope": "63Cu", "quadrupole_coupling_size_MHz": 3.43, "highest_NQR_line_MHz": 1.71}, "Au": {"Vzz_1e21_V_per_m2": 2.28, "asymmetry": 0.0, "Vzz_axis": "along c", "isotope": "197Au", "quadrupole_coupling_size_MHz": 30.1, "highest_NQR_line_MHz": 15.1}}}, "ground_state": {"method": "r²SCAN", "program": "dft", "energy_above_hull_meV_per_atom": null, "magnetic_order": "ferromagnetic"}, "notes_on_the_results": {"notes": ["The gradient at Au is less sure than the known error says. Those of linear gold(I) were 11 to 38% too small, and those of square-planar gold(III) up to 1.9 mm/s off, most of all where the measured one is near zero.", "At Ba and Cu, a coarser mesh of k-points may change the gradient by up to a quarter, or by 0.04 × 10²¹ V/m² where it is small.", "The gradients are those of the magnetic state, whose order, uneven filling of the orbitals or slight distortion can give a site a gradient or an asymmetry that the structure's symmetry forbids. Where it makes a site's atoms differ, the largest is given. Vzz runs from −1.50 to +2.28 at Au. An NQR line leaves out the hyperfine field of that order, which would split it.", "The remaining notes are on the crystal's structure and ground state.", "We don't give the energy above the hull, which is in doubt."]}, "run_times": {"this_property": ["r²SCAN single point with electric field gradients, 2 runs (16 atoms, 320 k-points, spin-polarised): 3.4 to 7.8 min each on 16 vCPUs (Intel Xeon).", "r²SCAN single point with electric field gradients on a coarser k-mesh as a check, 2 runs (16 atoms, 144 k-points, spin-polarised): 4.3 to 5.2 min each on 16 vCPUs (Intel Xeon).", "Together these used 5.5 vCPU-hours."]}}